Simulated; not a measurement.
{"formula": "AgCd2InS4", "space_group": "I-42m", "property": "point defect", "of": {"defect": "Sr on Ag's site"}, "method": {"name": "r²SCAN+rVV10 supercell at one k-point, searched from several starting structures in PBEsol, corrected for its size, and set against HSE06's band edges", "program": "VASP 6.6.1, with our DFT code for the band edges and the permittivity, and pydefect 0.10.1 for the correction", "known_error": "Twenty donors' levels were 0.15 eV from measured ones on average, but the seven deeper than 0.1 eV were 0.4 off and the worst 1.4; formation energies were 0.5 eV off for Schottky and Frenkel pairs, nearly all in halides, and a like calculation of neutral oxygen vacancies was 0.8 eV off."}, "notes": ["Charges from +1 to −1 were calculated, in a supercell of 48 atoms whose images lie 10.9 Å apart. There, at one mean-value k-point, away from Γ, VASP relaxed eight defect structures with PBEsol, and then, with r²SCAN+rVV10, the best at each charge that the defect held. A relaxation stops, often at its first step in the second functional, once it is predicted to gain under 4 meV more in the first or 8 meV in the second, and that gain is counted. One that runs out of steps may have up to 50 meV left. The size correction (after Kumagai and Oba) uses a static permittivity of 9.1 to 9.3 by axis.", "Only the nearest neighbours are listed, so longer bonds may be left out.", "The remaining notes are on the crystal's structure and ground state.", "r²SCAN+rVV10 puts Cu's and Ag's filled d levels too high, so such a compound's gap is typically 0.6 to 1.1 eV too narrow, and can close."], "caution": "Some of these results are doubtful; see the notes after them.", "structure": {"cell": {"a": 5.864, "c": 11.463}, "sites": [["Ag", "2a", 0, 0, 0], ["Cd", "4d", 0, 0.5, 0.25], ["In", "2b", 0, 0, 0.5], ["S", "8i", 0.2444, 0.2444, 0.377]], "relaxed_in": "r²SCAN+rVV10", "starting_structure": "a calculated one from the Alexandria database"}, "values": {"host_band_gap_eV": 1.76, "stable_charges": [1, 0], "transition_levels": [{"charges": "+1/0", "above_valence_band_eV": 1.74, "below_conduction_band_eV": 0.02, "kind": "shallow donor"}], "formation_energy_with_fermi_level_at_valence_band_top_eV": {"+1": 0.17, "0": 1.9}, "formation_energy_with_fermi_level_in_mid_gap_eV": 1.05, "growth_for_these_energies": {"favours_the_defect": "most", "chemical_potentials_from_elements_at_0_K_eV": {"Sr": -4.66, "Ag": 0.0}, "in_equilibrium_with": ["elemental Ag", "solid CdS from the Materials Project", "solid CdIn₂S₄ from the Materials Project", "solid SrS from the Materials Project"]}}, "ground_state": {"method": "r²SCAN+rVV10", "program": "our DFT code", "energy_above_hull_meV_per_atom": 5, "magnetic_order": "none"}, "notes_on_the_results": {"notes": ["Aligned by the mean electrostatic potential, HSE06's valence-band top lies 0.43 eV below r²SCAN+rVV10's, and its conduction-band bottom 0.25 eV above r²SCAN+rVV10's, whose gap is 1.07 eV with the supercell's settings. Unless it is said below, a deep level stays put while those edges move, so its depth changes by that edge's shift.", "The level (+1/0) is shallow: no deeper state of its electron was found by a search that began in PBEsol, and a hydrogen-like model with a calculated band mass of 0.16 free-electron masses binds it by roughly 0.025 eV.", "At a charge of +1, it has 4 S at 2.80 Å, where Ag had 4 S at 2.55 Å.", "These energies put the crystal 5 meV per atom above its competing phases of other formulas, which is within the functional's error, so it is taken as level with them, which narrows the chemical potentials' range or fixes them.", "At a charge of −1 the extra electrons spread widely from each of the search's usual starting structures that settled in PBEsol, whose conduction band lies too low. So four distorted starting structures were relaxed again at a k-point where that band lies 0.65 eV higher. None gave a settled structure with those electrons localised in the gap. A DX centre isn't ruled out."]}, "run_times": {"this_property": ["Our DFT code, r²SCAN single point, 2 runs (8 atoms): 9 s (75 k-points) and 10 s (200 k-points) on 4 vCPUs (AMD EPYC).", "Our DFT code, r²SCAN single point with band energies, 3 runs (8 atoms): from 7 s (75 k-points, bands at 3 k-points) to 15 s (75 k-points, bands at 49 k-points) on 4 vCPUs (AMD EPYC), summing to 32 s.", "Our DFT code, HSE06 single point (8 atoms, 75 k-points): 25 s on 16 vCPUs (AMD EPYC).", "Our DFT code, r²SCAN DFPT Γ-point phonons, permittivity and Born charges with their ground state (8 atoms, 147 k-points, 8×8×8 k-mesh for the density and further k-points of its own for the field's response): 71 s on 16 vCPUs (AMD EPYC).", "pydefect, finite-size charge corrections, 8 runs: 2 to 3 s each on 4 vCPUs, summing to 19 s.", "Its runs, timed or not, include those on the perfect crystal, and any on an element, but not those behind its hull of competing phases."]}}